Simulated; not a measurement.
{"step": "SiN(CH3)2* + H* → HN(CH3)2* + Si*", "face": "ScSi(010)", "about": "Part of a network of reactions for the thermal atomic layer deposition of ScSi on itself. The slab was cut from the crystal at rev-vdW-DF2's lattice (a = 3.975, b = 9.870, c = 3.658 Å), and is 7.6 Å thick, with its lowest 50% of atoms held and Sc and Si outermost. In rev-vdW-DF2 it had the lowest surface energy of 26 endings of 9 low-index faces that aren't polar, each in its smallest cell, at chemical potentials midway between those of the film's equilibria with its two neighbouring solids. In rev-vdW-DF2's tests of this slab with Cl, CO and an adatom, a finer k-mesh than the energies' moved an energy of adsorption by up to 0.01 eV (0.6%), a wider cell (where the site was the same) by 0.007 eV (0.3%), and more held layers by 0.02 eV (1.1%), where the percentages are of those energies' mean size. Its low work function can bring the program's warning of density in the vacuum, but 7.5 Å more vacuum moved the energies of HN(CH₃)₂, CH₃ and Br by at most 0.001 eV (0.1% of their binding).", "method": "Plane-wave PAW DFT in our DFT code. rev-vdW-DF2 made the structures and vibrations, from starts that learned potentials proposed, and r²SCAN+rVV10, optB88-vdW and RPBE are single points on those structures. optB88-vdW is close kin to rev-vdW-DF2, so their agreement shows little, and RPBE has no dispersion, so it binds large fragments too weakly. A star marks what is adsorbed. Each fragment is alone in its cell on a clean face, where a film that grows is crowded and rough. Energies are electronic, with no zero-point energy unless they say so. The slab is Sc32Si32, with its lowest 32 atoms held, in a cell of 1.16 nm² by 25 Å, with a dipole correction. Its k-mesh is 2×2 shifted for structures and 3×3 for energies, which are extrapolated from a Gaussian smearing of 0.2 eV. Each energy had a search for lower electronic states. rev-vdW-DF2's also tested for a magnet, and the other methods have spin only where it found one. Wavenumbers are with the slab held still, so by the reduced mass the stretch of a bond to one of its atoms is too low, by up to about half where that atom is much the lighter. Reactants and products are each at their lowest found, and apart, from runs that aren't among those timed here. Atoms count as bonded within 1.22 times the sum of their covalent radii plus 0.1 Å, and hollows of different stacking aren't told apart.", "search": "The learned potential PET-MAD began 18 scans and 40 guesses with the bonds half made, and refined the lowest, which it also tried at 24 other places. Another learned potential climbed from 32 copies of the lowest tops. DFT tried 3 of the lowest paths, and a lower one may exist. Moves between sites and conformers are taken to be faster than the step. One calculator jumped between all these structures, which is the likely cause of any warning on its trajectory's energy.", "known_errors": ["Against 15 barriers of small molecules on Ru, Rh, Ir and NiAl, derived from measurements (three are those of functionals that match molecular beams, one of them RPBE), the mean absolute error was 0.41 eV (46% of the mean size) in rev-vdW-DF2, 0.50 (55%) in r²SCAN+rVV10, 0.35 (39%) in optB88-vdW and 0.16 (18%) in RPBE. On average rev-vdW-DF2 put the 7 from the gas 0.56 eV (77%) too low, the 5 splittings on the surface 0.29 eV (31%) too low and the 3 recombinations 0.28 eV (22%) too high. In rev-vdW-DF2, 29 differences between them of over 0.2 eV (0.87 on average) were 58% off, and 86% had the right sign. So rev-vdW-DF2 missed our pass mark (0.2 eV and 25%, with differences under 50% off and 85% right in sign). RPBE met it. Trends between faces are barely tested. No measured case had a halogen, a precursor or a large ligand, or was on Mo or a silicide.", "A random 162 steps were searched again on PET-MAD alone, about three times as hard and from another seed. In rev-vdW-DF2 its top was over 0.1 eV lower (about 14% of a typical barrier) in 24, and that much higher in 11. Only 10 of the lower ones were converged saddles that lead to the products, and those were at most 0.5 eV lower.", "As a test of the program alone, VASP made r²SCAN+rVV10 single points on the same structures for 1099 steps of smaller fragments without spin. Its barriers differed from our DFT code's by a mean 0.004 eV (0.6% of their mean size), and by at most 0.03."], "outcome": "The top is a saddle that was converged on DFT's forces, with a negative curvature along its mode. DFT relaxations from its two sides gave the structures before and after it. Those could stop at 0.05 eV/Å, so either may be a shelf and no true minimum.", "top_above_the_reactants_eV": {"rev-vdW-DF2": 1.84, "r²SCAN+rVV10": 1.96, "optB88-vdW": 1.95, "RPBE": 1.91, "range": "0.12 eV, 6% of their mean size (0.12 eV without RPBE)"}, "reaction_energy_eV": {"rev-vdW-DF2": -0.07, "r²SCAN+rVV10": -0.16, "optB88-vdW": -0.03, "RPBE": -0.31, "range": "0.28 eV, 196% of their mean size (0.13 eV without RPBE)", "signs": "too near zero to tell"}, "rates": {"about": "By transition-state theory, at kT/h over the highest in free energy of the top and the two sides, with no tunnelling, diffusion or count of equivalent paths. Where two fragments meet, a constant is per site, and is to be multiplied by both coverages. The adsorbate's atoms vibrate harmonically on a rigid slab, with imaginary modes and those under 50 cm⁻¹ raised to that, which understates the entropy of what is loosely bound.", "°C": [200, 300, 400], "forward": {"rev-vdW-DF2_zero_point_change_to_the_top_eV": -0.03, "rev-vdW-DF2_prefactor_over_the_top_at_300_°C_per_s": "1.5e+13", "log10_rate_constant_per_s": {"rev-vdW-DF2": [-6.1, -2.7, -0.3], "r²SCAN+rVV10": [-7.4, -3.8, -1.2], "optB88-vdW": [-7.2, -3.6, -1.1], "RPBE": [-6.9, -3.3, -0.8], "range": [1.3, 1.1, 0.9], "range_without_RPBE": [1.3, 1.1, 0.9]}}, "backward": {"rev-vdW-DF2_zero_point_change_to_the_top_eV": -0.22, "rev-vdW-DF2_prefactor_over_the_top_at_300_°C_per_s": "2.2e+12", "log10_rate_constant_per_s": {"rev-vdW-DF2": [-5.7, -2.5, -0.2], "r²SCAN+rVV10": [-8.1, -4.5, -1.9], "optB88-vdW": [-6.4, -3.1, -0.8], "RPBE": [-9.1, -5.3, -2.6], "range": [3.4, 2.8, 2.4], "range_without_RPBE": [2.4, 2.0, 1.7]}}}, "in_rev-vdW-DF2": {"apart": {"SiN(CH3)2*": "N to 1 Sc; Si to 4 Sc and 1 Si", "H*": "H to 2 Sc", "HN(CH3)2*": "N to 1 Sc", "Si*": "Si to 4 Sc and 1 Si"}, "along_the_path": {"before": {"eV_against_the_top_on_the_structures_mesh": -1.24, "parting_N5–Si10_Å": 1.93, "forming_N5–H11_Å": 2.47, "bonded": "N to 1 Sc; Si to 4 Sc and 1 Si; H to 2 Sc and 1 Si"}, "top": {"eV_against_the_top_on_the_structures_mesh": 0.0, "parting_N5–Si10_Å": 1.97, "forming_N5–H11_Å": 1.41, "bonded": "Si to 2 Sc and 1 Si; H to 1 Sc"}, "after": {"eV_against_the_top_on_the_structures_mesh": -1.9, "parting_N5–Si10_Å": 3.63, "forming_N5–H11_Å": 1.03, "bonded": "N to 1 Sc; Si to 4 Sc and 1 Si"}}, "at_the_top": {"bonds_to_the_slab_Å": {"Si10–Si(s)": [2.38], "Si10–Sc(s)": [2.81, 2.81], "H11–Sc(s)": [2.29]}, "own_bonds_Å": {"C1–N5": 1.47, "N5–C6": 1.47, "N5–Si10": 1.97}, "bader_charge_e": -0.88, "bader_charges_e": {"C1": 0.28, "N5": -1.2, "C6": 0.28, "Si10": -0.21}, "work_function_eV": {"clean": 2.93, "with_it": 2.85}, "d_band_centre_of_the_bonded_atoms_when_clean_eV": 1.38, "largest_move_of_a_slab_atom_Å": 0.27, "wavenumbers_cm-1": "1278i 41 84 114 135 146 206 216 250 290 326 405 465 871 887 1006 1041 1098 1125 1183 1237 1363 1392 1402 1420 1445 1459 2868 2873 2935 2936 2947 2953", "structure_Å": "C1 0.00 0.00 3.05; H2 -0.38 0.93 2.60; H3 -0.80 -0.76 3.06; H4 0.26 0.25 4.10; N5 1.19 -0.48 2.33; C6 1.78 -1.62 3.04; H7 2.01 -1.35 4.09; H8 2.75 -1.90 2.58; H9 1.10 -2.49 3.04; Si10 2.43 0.89 1.65; H11 0.65 -1.04 1.15; Si(s) 2.13 0.58 -0.69; Sc(s) 1.89 3.18 0.10; Sc(s) 4.74 0.55 0.10; Sc(s) 2.38 -2.02 0.02"}}, "run_times": ["a search for a fragment's poses with the learned potential PET-MAD (74 atoms): 516 s on 16 vCPUs (AMD EPYC).", "a search for a step's saddles with the learned potential PET-MAD (75 atoms): 1,782 s on 16 vCPUs (AMD EPYC).", "rev-vdW-DF2 search for a saddle and its ends in our DFT code, with the learned potential PET-MAD choosing the steps, 2 runs (75 atoms): 526 to 2,193 s each on 16 vCPUs (AMD EPYC).", "rev-vdW-DF2 relaxation of a slab in our DFT code (64 atoms): 66 s on 16 vCPUs (Intel Xeon).", "rev-vdW-DF2 single point on a slab in our DFT code, with a search for lower electronic states, 3 runs (64 to 75 atoms): 26 to 429 s each on 16 vCPUs (AMD EPYC, Intel Xeon).", "r²SCAN+rVV10 single point on a slab in our DFT code, with a search for lower electronic states, 2 runs (64 to 75 atoms): 99 to 160 s each on 16 vCPUs (AMD EPYC).", "optB88-vdW single point on a slab in our DFT code, with a search for lower electronic states, 2 runs (64 to 75 atoms): 34 to 38 s each on 16 vCPUs (AMD EPYC).", "RPBE single point on a slab in our DFT code, with a search for lower electronic states, 2 runs (64 to 75 atoms): 42 to 48 s each on 16 vCPUs (AMD EPYC, Intel Xeon).", "searches for saddles and their ends with a learned potential, and not DFT (75 atoms): 34 s on one shared H100.", "rev-vdW-DF2 force constants of an adsorbate by finite differences in our DFT code, 2 runs (75 atoms): 426 to 454 s each on 16 vCPUs (AMD EPYC)."]}